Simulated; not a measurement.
{"formula": "Rb4Ge(P2S6)2", "space_group": "C2/c", "property": "the gap and the moments in a hybrid functional", "method": {"name": "a hybrid functional, starting from the crystal as relaxed in r²SCAN+rVV10", "program": "dft", "settings": {"hybrid": "PBE0"}, "run_in": "PBE0", "as_run": ["The DFT code calculated the crystal as relaxed in r²SCAN+rVV10, with no atom moved, in PBE0, which has 25% exact exchange at every range, with the rest of exchange and correlation from PBE."], "in_general": "Bands and any moments are made self-consistent in the hybrid from the ground state's magnetic order, with atoms held and without spin–orbit coupling. The less a crystal screens, the more exact exchange it needs. In our tests against 125 nonmagnetic solids' measured gaps, HSE06 was mostly nearer where PBE0 gave under 5 eV, which averaged 0.5 too wide. PBE0 was nearer above. Beyond 6.5 eV both fell short. The DFT code gives the levels and the moments, and our own scripts find the band edges among them."}, "notes": ["The DFT code calculated the crystal as relaxed in r²SCAN+rVV10, with no atom moved, in PBE0, which has 25% exact exchange at every range, with the rest of exchange and correlation from PBE."], "structure": {"cell": {"a": 12.175, "b": 7.989, "c": 23.532, "beta": 100.16}, "sites": [["Rb", "8f", 0.0913, 0.0756, 0.1874], ["Rb", "8f", 0.1873, 0.4783, 0.5479], ["Ge", "4e", 0, 0.5268, 0.25], ["P", "8f", 0.0913, 0.2959, 0.8726], ["P", "8f", 0.1483, 0.4357, 0.3843], ["S", "8f", 0.0442, 0.2997, 0.4204], ["S", "8f", 0.0693, 0.3414, 0.6809], ["S", "8f", 0.0705, 0.2141, 0.9484], ["S", "8f", 0.1425, 0.3686, 0.2936], ["S", "8f", 0.1843, 0.1656, 0.8267], ["S", "8f", 0.1938, 0.0624, 0.5779]], "relaxed_in": "r²SCAN+rVV10", "starting_structure": "a measured one from the Crystallography Open Database"}, "values": {"band_gap_by_PBE0_in_eV": 3.88}, "notes_on_the_results": {"notes": ["Band gap (PBE0): 3.88 eV, indirect, from a point near k = (0.48, 0, −0.48) to a point near k = (0, 0.08, 0). At their nearest, the two edges' k-points lie 0.27 Å⁻¹ apart. The least direct gap is 3.92 eV, at Γ. r²SCAN+rVV10's own gap is 2.44 eV, and its least direct gap is 2.46 eV. Here k is in the reciprocal axes of the conventional cell."]}, "run_times": {"this_calculation": ["PBE0 single point with band energies (42 atoms, 9 k-points, bands at 7 k-points): 76 s on 32 vCPUs (AMD EPYC)."]}}